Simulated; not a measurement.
{"formula": "(NH4)2PO3F", "space_group": "Pna2_1", "property": "refractive index and optical absorption", "method": {"name": "r²SCAN+rVV10 by independent particles, moved to HSE06's gap, without excitons, local fields, phonons or spin–orbit coupling", "program": "dft", "known_error": "In our tests on three crystals of molecules or rare-gas atoms the refractive index was 6 to 9% too high, partly because their relaxed cells are denser than the measured ones."}, "notes": ["The onsets rest on HSE06's gap, which is too narrow in such crystals, and leave out excitons, which lower a real edge and so take back much of that error, or reverse it. In our two tests, that gap lay 0.3 and 0.4 eV above the measured edge of absorption.", "The remaining notes are on the crystal's structure and ground state.", "In a crystal of molecules, the gap in r²SCAN+rVV10 was typically 35 to 45% narrower than by G₀W₀ in our tests."], "structure": {"cell": {"a": 7.865, "b": 11.289, "c": 5.943}, "sites": [["N", "4a", 0.0908, 0.1884, 0], ["N", "4a", 0.1403, 0.5395, 0.0041], ["H", "4a", 0.0303, 0.8245, 0.563], ["H", "4a", 0.0098, 0.5291, 0.0189], ["H", "4a", 0.1558, 0.2498, 0.0981], ["H", "4a", 0.0906, 0.2175, 0.8373], ["H", "4a", 0.1589, 0.1098, 0.0086], ["H", "4a", 0.201, 0.4773, 0.1043], ["H", "4a", 0.1766, 0.5231, 0.8391], ["H", "4a", 0.1726, 0.6255, 0.0519], ["P", "4a", 0.1883, 0.8736, 0.9859], ["O", "4a", 0.2012, 0.7703, 0.1436], ["O", "4a", 0.2144, 0.4842, 0.5569], ["O", "4a", 0.2142, 0.8464, 0.7378], ["F", "4a", 0.0065, 0.0845, 0.498]], "relaxed_in": "r²SCAN+rVV10", "starting_structure": "a measured one from the Crystallography Open Database"}, "values": {"refractive_index_at_long_wavelengths": 1.48, "electronic_permittivity": 2.19, "refractive_index_at_589_nm": 1.49, "refractive_index_at_589_nm_by_polarisation": {"along a": 1.47, "along b": 1.5, "along c": 1.49}, "birefringence_at_long_wavelengths": 0.025, "birefringence_at_589_nm": 0.026, "abbe_number": 83, "onset_of_direct_absorption_at_1_per_μm_eV": 7.62, "onset_above_band_gap_eV": 0.97, "onset_of_direct_absorption_at_10_per_μm_eV": 8.67, "direct_absorption_at_589_nm_per_μm": 0, "efficiency_of_an_ideal_solar_cell_0.5_μm_thick_by_direct_absorption_percent": 0.0}, "ground_state": {"method": "r²SCAN+rVV10", "program": "dft", "energy_above_hull_meV_per_atom": 0, "magnetic_order": "none"}, "notes_on_the_results": {"notes": ["Every transition is moved up by 1.31 eV, which makes the least direct gap 6.65 eV, as in HSE06. That is also its band gap.", "The transition across r²SCAN+rVV10's least direct gap, at Γ, is forbidden or nearly so: its Kane energy 2|p|²/m is under 0.01 eV. The first transition at that point whose mean Kane energy is 1 eV or more lies 1.62 eV higher.", "Direct absorption that is under 1 per μm, but can still matter in a thick piece, begins at the least direct gap of 6.65 eV.", "Some polarisation reaches 1 per μm at 7.51 eV, and at 7.79 eV all of them do, a spread of 0.28 eV. By axis, it is first reached at 7.79 eV along a, 7.65 eV along b and 7.51 eV along c.", "Up to 14 eV, the mean ε₂, smoothed by 0.1 eV, has a peak of 1.9 at 12.0 eV."]}, "run_times": {"this_property": ["HSE06 single point with band energies (60 atoms, 18 k-points, bands at 6 k-points): 22 s on 16 vCPUs (AMD EPYC).", "r²SCAN+rVV10 single point with independent-particle optics (60 atoms, 36 k-points, 18-point k-mesh for the optics, 231 bands, k·p interpolation between the k-points): 1.8 min on 16 vCPUs (Intel Xeon).", "r²SCAN+rVV10 single point with independent-particle optics (60 atoms, 36 k-points, 1 k-point for the optics, 93 empty bands): 73 s on 16 vCPUs (Intel Xeon).", "Together these used 54 vCPU-minutes."]}}